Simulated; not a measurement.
{"formula": "CuCo4GaS8", "space_group": "F-43m", "property": "surface energy and band edges", "of": {"face": "(1 1 0)", "terminations": ["2 S, with 2 Co at 0.18 Å beneath it as cut", "CuCo2GaS4, with 2 S at 1.50 Å beneath it as cut"]}, "method": {"name": "r²SCAN on a slab, with HSE06 for the band edges that are marked so", "program": "dft", "known_error": "In our tests on ten faces, ionisation energies were on average 0.4 eV off in HSE06 and 0.8 in r²SCAN, and up to 1.1 and 1.7 too low (MgO), and seven faces' affinities 0.3 and 0.4 eV off on average, and up to 0.9 and 1.2; the surface energy is untested."}, "notes": ["The slab has no spin, so any moment that Co would take up at the face is left out.", "The band edges given are the crystal's own.", "The surface stress is rough: in our test on one face of a metal, it went from 0.8 to 1.9 N/m with the mesh and the thickness.", "The cut breaks 12.4 Co–S (2.23 to 2.29 Å), 1.6 Cu–S (2.29 Å) and 1.6 Ga–S (2.29 Å) bonds per nm², for the two new faces together.", "The slab's two sides differ, so its energy and stress are their means, and any pair of numbers is in the order of the terminations.", "The slab is bare and stoichiometric. A learned potential (PET-OMat) chose its cut and starting positions, from which r²SCAN relaxed it, with its middle held. A reconstruction may have been missed.", "The remaining notes are on the crystal's structure and ground state.", "r²SCAN puts Cu's and Ag's filled d levels too high, so such a compound's gap is typically 0.6 to 1.1 eV too narrow, and can close."], "caution": "Some of these results are doubtful; see the notes after them.", "values": {"mean_surface_energy_J_per_m2": 1.11, "ionisation_energy_eV": [6.13, 5.65], "electron_affinity_eV": [5.23, 4.74], "ionisation_energy_hse06_eV": [6.51, 5.77], "electron_affinity_hse06_eV": [4.91, 4.17], "work_function_eV": [5.7, 5.21], "mean_tensile_surface_stress_averaged_over_directions_N_per_m": 0.2, "outer_atoms_move_out_from_slab_middle_A": [{"S": {"least": -0.08, "greatest": 0.09}}, {"S": 0.05, "Cu": -0.53, "Co": -0.28, "Ga": -0.62}]}, "structure": {"cell": {"a": 9.534}, "sites": [["Cu", "4a", 0, 0, 0], ["Co", "16e", 0.6277, 0.6277, 0.6277], ["Ga", "4c", 0.25, 0.25, 0.25], ["S", "16e", 0.3886, 0.3886, 0.3886], ["S", "16e", 0.8615, 0.8615, 0.8615]], "relaxed_in": "r²SCAN", "starting_structure": "a guess, made by putting other elements into another crystal's structure, and relaxing or resizing it with learned potentials", "slab": {"atoms": 84, "thickness_A": 20.2, "surface_cell": {"a": 6.74, "b": 9.53, "gamma": 90.0}}}, "ground_state": {"method": "r²SCAN", "program": "dft", "energy_above_hull_meV_per_atom": 0, "magnetic_order": "none"}, "notes_on_the_results": {"notes": ["The slab has no gap, because its faces have states of their own or charge passes between them. Moments or a larger reconstruction could open a gap and lower the energy.", "The band edges in HSE06 rest on its gap for the crystal, of 1.60 eV. If this gap lies between the filled and the empty d levels of Co, HSE06 may overstate it, since in pyrite it sets such levels over 1 eV farther apart than GW does (Zhang and Jiang, 2021, Front. Chem. 9, 747972).", "HSE06 was run on a mesh that is coarse for a slab with no gap, so its band edges are less sure.", "Another cut of this face gives 1.26 J/m², as the mean of its two sides."]}, "run_times": {"this_property": ["The learned potential PET-OMat, first guess at the structure, which DFT may not use (14 atoms): 8 s on 4 vCPUs (AMD EPYC).", "The learned potential PET-OMat, screening and relaxations of candidate slabs, 5 runs (at most 128 atoms): from 79 s (1 face) to 4.3 min (7 faces) on 16 vCPUs, summing to 13 min.", "r²SCAN single point, 27 runs: from 17 s (14 atoms, 180 k-points) to 12 min (126 atoms, 36 k-points, cell with vacuum) on 16 vCPUs, summing to 62 min.", "r²SCAN single point, 8 runs (14 atoms): from 15 s (150 k-points) to 5.7 min (1,035 k-points) on 4 vCPUs (AMD EPYC), summing to 15 min.", "r²SCAN relaxation in a fixed cell, 8 runs (cell with vacuum): from 45 s (56 atoms, 12 k-points, 5 steps) to 3.5 min (84 atoms, 24 k-points, 5 steps) on 16 vCPUs (AMD EPYC), summing to 14 min.", "r²SCAN single point with band energies (140 atoms, 15 k-points, bands at 14 k-points, cell with vacuum): 8.2 min on 16 vCPUs (AMD EPYC).", "r²SCAN single point with band energies, 2 runs (14 atoms, bands at 1 k-point): 5 s (4×4×4 k-mesh) and 5 s (5×5×5 k-mesh) on 4 vCPUs (AMD EPYC).", "HSE06 single point with band energies (14 atoms, 4×4×4 k-mesh, bands at 3 k-points): 39 s on 16 vCPUs (AMD EPYC).", "HSE06 single point, 3 runs (cell with vacuum): from 3.6 min (56 atoms, 9 k-points) to 6.0 min (84 atoms, 6 k-points) on 16 vCPUs (AMD EPYC), summing to 14 min.", "Together these used 31 vCPU-hours.", "These runs were for 8 cuts of its faces together."]}}